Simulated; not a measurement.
{"series": "Monolayers with P on the site of an anion beside a vacancy on the site of an anion across the layer", "what_changes": "the host", "about": "These values are gathered from the members' own records, and the series may have further members that aren't given here. A pair of members is compared in the methods that have both. The methods disagree on it if two put it in opposite orders, each by more than any stated margin, and it's otherwise too close to tell if one is within that margin. Signs are counted likewise. A percentage is null where the mean size is within the margin. Agreement between methods doesn't show that they're right.", "quantities": [{"quantity": "the neutral defect's formation energy, with every element from its own phase, in eV", "methods_and_checks": ["Plane-wave DFT, of single defects or pairs in free-standing monolayers, in cells of 72 to 252 sites at Γ, with no spin–orbit coupling. Each charge's lowest shape and spin was searched for, and charged cells are corrected to a lone defect. HSE06, r²SCAN+rVV10 and rev-vdW-DF2 are relaxed on their own lattices. The screened hybrid, whose exact exchange follows the sheet's screening, is a single point on HSE06's structure. X_Y is X on a site of Y, v a vacancy, ad an adatom and i an interstitial. The levels missed their lab check, by about 15% of the gap against 12 that were measured on substrates, and ordered those no better than chance. HSE06's type of doping was right in 24 of 26 cases. No formation energy was checked against a measurement."], "members": [{"member": "P_S–v_S(across) in MoS₂", "HSE06": 4.75, "r²SCAN+rVV10": 4.83, "rev-vdW-DF2": 4.7}, {"member": "P_S–v_S(across) in WS₂", "HSE06": 5.07, "r²SCAN+rVV10": 5.12, "rev-vdW-DF2": 4.96}, {"member": "P_Se–v_Se(across) in WSe₂", "HSE06": 4.28, "r²SCAN+rVV10": 4.23, "rev-vdW-DF2": 3.97}, {"member": "P_Se–v_Se(across) in MoSe₂", "HSE06": 4.13, "r²SCAN+rVV10": 4.11, "rev-vdW-DF2": 3.88}, {"member": "P_Te–v_Te(across) in MoTe₂", "HSE06": 2.69, "r²SCAN+rVV10": 2.58, "rev-vdW-DF2": 2.55}, {"member": "P_S–v_S(across) in HfS₂", "note": "A carrier spreads over the cell, so this value depends on the cell's size. In r²SCAN+rVV10 it moves by +0.14 eV from Γ to the zone's boundary.", "HSE06": 5.48, "r²SCAN+rVV10": 5.54, "rev-vdW-DF2": 4.97}, {"member": "P_Se–v_Se(across) in PtSe₂", "note": "The defect overlaps its images, so this value depends on the cell's size. In r²SCAN+rVV10 it moves by +0.19 eV from Γ to the zone's boundary.", "HSE06": 2.91, "r²SCAN+rVV10": 2.81, "rev-vdW-DF2": 2.5}, {"member": "P_S–v_S(across) in SnS₂", "HSE06": 3.05, "r²SCAN+rVV10": 3.28, "rev-vdW-DF2": 2.78}], "agreement": {"margin": 0.1, "all methods": {"on_each_member's_sign": {"agree": 8, "disagree": 0}, "on_each_pair's_order": {"agree": 25, "disagree": 0, "too_close_to_tell": 3}}, "r²SCAN+rVV10 against HSE06": {"on_each_member's_sign": {"agree": 8, "disagree": 0}, "on_each_pair's_order": {"agree": 28, "disagree": 0}, "mean_difference": 0.0175, "mean_absolute_difference_as_percent_of_the_mean_size": 2.2, "mean_absolute_difference_in_changes_between_members_as_percent_of_their_mean_size": 10.3}, "rev-vdW-DF2 against HSE06": {"on_each_member's_sign": {"agree": 8, "disagree": 0}, "on_each_pair's_order": {"agree": 25, "disagree": 0, "too_close_to_tell": 3}, "mean_difference": -0.256, "mean_absolute_difference_as_percent_of_the_mean_size": 6.3, "mean_absolute_difference_in_changes_between_members_as_percent_of_their_mean_size": 14.8}}}, {"quantity": "the (+1/0) level, in eV above the middle of each method's own gap", "methods_and_checks": ["Plane-wave DFT, of single defects or pairs in free-standing monolayers, in cells of 72 to 252 sites at Γ, with no spin–orbit coupling. Each charge's lowest shape and spin was searched for, and charged cells are corrected to a lone defect. HSE06, r²SCAN+rVV10 and rev-vdW-DF2 are relaxed on their own lattices. The screened hybrid, whose exact exchange follows the sheet's screening, is a single point on HSE06's structure. X_Y is X on a site of Y, v a vacancy, ad an adatom and i an interstitial. The levels missed their lab check, by about 15% of the gap against 12 that were measured on substrates, and ordered those no better than chance. HSE06's type of doping was right in 24 of 26 cases. No formation energy was checked against a measurement."], "members": [{"member": "P_S–v_S(across) in MoS₂", "note": "HSE06's gap is 2.22 eV.", "HSE06": -0.9, "screened hybrid": -0.91, "r²SCAN+rVV10": -0.83, "rev-vdW-DF2": -0.85}, {"member": "P_S–v_S(across) in WS₂", "note": "HSE06's gap is 2.36 eV.", "HSE06": -1.21, "screened hybrid": -1.19, "r²SCAN+rVV10": -1.13, "rev-vdW-DF2": -1.13}, {"member": "P_Se–v_Se(across) in WSe₂", "note": "HSE06's gap is 2.08 eV.", "HSE06": -0.93, "screened hybrid": -0.9, "r²SCAN+rVV10": -0.83, "rev-vdW-DF2": -0.85}, {"member": "P_Se–v_Se(across) in MoSe₂", "note": "HSE06's gap is 1.98 eV.", "HSE06": -0.68, "screened hybrid": -0.67, "r²SCAN+rVV10": -0.58, "rev-vdW-DF2": -0.62}, {"member": "P_Te–v_Te(across) in MoTe₂", "note": "HSE06's gap is 1.57 eV.", "HSE06": -0.5, "screened hybrid": -0.42, "r²SCAN+rVV10": -0.41, "rev-vdW-DF2": -0.3}, {"member": "P_S–v_S(across) in HfS₂", "note": "HSE06's gap is 2.18 eV. A carrier spreads over the cell, so this is a shallow, band-like level whose depth is mostly set by the cell's size, above all in the screened hybrid. In r²SCAN+rVV10 it moves by +0.08 eV from Γ to the zone's boundary.", "HSE06": 0.82, "screened hybrid": 0.85, "r²SCAN+rVV10": 0.58, "rev-vdW-DF2": 0.39}, {"member": "P_Se–v_Se(across) in PtSe₂", "note": "HSE06's gap is 1.98 eV.", "HSE06": -0.46, "screened hybrid": -0.42, "r²SCAN+rVV10": -0.43, "rev-vdW-DF2": -0.33}, {"member": "P_S–v_S(across) in SnS₂", "note": "HSE06's gap is 2.52 eV.", "HSE06": 0.57, "screened hybrid": 0.5, "r²SCAN+rVV10": 0.4, "rev-vdW-DF2": 0.34}], "agreement": {"margin": 0.1, "all methods": {"on_each_member's_sign": {"agree": 8, "disagree": 0}, "on_each_pair's_order": {"agree": 25, "disagree": 0, "too_close_to_tell": 3}}, "screened hybrid against HSE06": {"on_each_member's_sign": {"agree": 8, "disagree": 0}, "on_each_pair's_order": {"agree": 26, "disagree": 0, "too_close_to_tell": 2}, "mean_difference": 0.0163, "mean_absolute_difference_as_percent_of_the_mean_size": 4.8, "mean_absolute_difference_in_changes_between_members_as_percent_of_their_mean_size": 5.9}, "r²SCAN+rVV10 against HSE06": {"on_each_member's_sign": {"agree": 8, "disagree": 0}, "on_each_pair's_order": {"agree": 26, "disagree": 0, "too_close_to_tell": 2}, "mean_difference": 0.0075, "mean_absolute_difference_as_percent_of_the_mean_size": 14.5, "mean_absolute_difference_in_changes_between_members_as_percent_of_their_mean_size": 16.9}, "rev-vdW-DF2 against HSE06": {"on_each_member's_sign": {"agree": 8, "disagree": 0}, "on_each_pair's_order": {"agree": 25, "disagree": 0, "too_close_to_tell": 3}, "mean_difference": -0.0075, "mean_absolute_difference_as_percent_of_the_mean_size": 20.8, "mean_absolute_difference_in_changes_between_members_as_percent_of_their_mean_size": 27.2}}}, {"quantity": "the (0/-1) level, in eV above the middle of each method's own gap", "methods_and_checks": ["Plane-wave DFT, of single defects or pairs in free-standing monolayers, in cells of 72 to 252 sites at Γ, with no spin–orbit coupling. Each charge's lowest shape and spin was searched for, and charged cells are corrected to a lone defect. HSE06, r²SCAN+rVV10 and rev-vdW-DF2 are relaxed on their own lattices. The screened hybrid, whose exact exchange follows the sheet's screening, is a single point on HSE06's structure. X_Y is X on a site of Y, v a vacancy, ad an adatom and i an interstitial. The levels missed their lab check, by about 15% of the gap against 12 that were measured on substrates, and ordered those no better than chance. HSE06's type of doping was right in 24 of 26 cases. No formation energy was checked against a measurement."], "members": [{"member": "P_S–v_S(across) in MoS₂", "note": "HSE06's gap is 2.22 eV.", "HSE06": 0.04, "screened hybrid": 0.04, "r²SCAN+rVV10": 0.07, "rev-vdW-DF2": -0.03}, {"member": "P_S–v_S(across) in WS₂", "note": "HSE06's gap is 2.36 eV.", "HSE06": -0.2, "screened hybrid": -0.18, "r²SCAN+rVV10": -0.16, "rev-vdW-DF2": -0.25}, {"member": "P_Se–v_Se(across) in WSe₂", "note": "HSE06's gap is 2.08 eV.", "HSE06": -0.21, "screened hybrid": -0.19, "r²SCAN+rVV10": -0.17, "rev-vdW-DF2": -0.24}, {"member": "P_Se–v_Se(across) in MoSe₂", "note": "HSE06's gap is 1.98 eV.", "HSE06": 0.04, "screened hybrid": 0.05, "r²SCAN+rVV10": 0.1, "rev-vdW-DF2": -0.01}, {"member": "P_Te–v_Te(across) in MoTe₂", "note": "HSE06's gap is 1.57 eV.", "HSE06": 0.07, "screened hybrid": 0.15, "r²SCAN+rVV10": 0.17, "rev-vdW-DF2": 0.3}, {"member": "P_S–v_S(across) in HfS₂", "note": "HSE06's gap is 2.18 eV. A carrier spreads over the cell at one of the two charges, so this value depends on the cell's size.", "HSE06": 1.59, "screened hybrid": 1.5}, {"member": "P_Se–v_Se(across) in PtSe₂", "note": "HSE06's gap is 1.98 eV.", "HSE06": 0.36, "screened hybrid": 0.43, "r²SCAN+rVV10": 0.4, "rev-vdW-DF2": 0.39}, {"member": "P_S–v_S(across) in SnS₂", "note": "HSE06's gap is 2.52 eV.", "HSE06": 0.81, "screened hybrid": 0.84, "r²SCAN+rVV10": 0.78, "rev-vdW-DF2": 0.66}], "agreement": {"margin": 0.1, "all methods": {"on_each_member's_sign": {"agree": 5, "disagree": 0, "too_close_to_tell": 3}, "on_each_pair's_order": {"agree": 23, "disagree": 0, "too_close_to_tell": 5}}, "screened hybrid against HSE06": {"on_each_member's_sign": {"agree": 5, "disagree": 0, "too_close_to_tell": 3}, "on_each_pair's_order": {"agree": 24, "disagree": 0, "too_close_to_tell": 4}, "mean_difference": 0.0175, "mean_absolute_difference_as_percent_of_the_mean_size": 9.6, "mean_absolute_difference_in_changes_between_members_as_percent_of_their_mean_size": 8.6}, "r²SCAN+rVV10 against HSE06": {"on_each_member's_sign": {"agree": 4, "disagree": 0, "too_close_to_tell": 3}, "on_each_pair's_order": {"agree": 17, "disagree": 0, "too_close_to_tell": 4}, "mean_difference": 0.04, "mean_absolute_difference_as_percent_of_the_mean_size": 19.7, "mean_absolute_difference_in_changes_between_members_as_percent_of_their_mean_size": 10.7}, "rev-vdW-DF2 against HSE06": {"on_each_member's_sign": {"agree": 4, "disagree": 0, "too_close_to_tell": 3}, "on_each_pair's_order": {"agree": 16, "disagree": 0, "too_close_to_tell": 5}, "mean_difference": -0.0129, "mean_absolute_difference_as_percent_of_the_mean_size": 35.3, "mean_absolute_difference_in_changes_between_members_as_percent_of_their_mean_size": 32.3}}}]}